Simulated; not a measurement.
{"formula": "RbC8", "space_group": "Fddd", "property": "relaxed structure and ground state", "method": {"name": "RPBE", "program": "dft", "in_general": "The crystal is relaxed with density functional theory in a plane-wave PAW code, using RPBE, a GGA functional, with spin. DFT starts from a learned potential's guess (PET-MAD or PET-OMat) where that lies near the starting structure, and from the starting structure too where the guess goes far. A few collinear magnetic orders are tried wherever a moment survives, and the relaxation keeps the starting symmetry unless such an order lowers it. All this is at 0 K, for perfectly ordered crystals, without zero-point energy, spin–orbit coupling, a Hubbard U or long-range dispersion forces."}, "values": {"volume_Å3_per_atom": 14.29, "density_g_per_cm3": 2.34, "formation_energy_eV_per_atom": -0.01, "band_gap_eV": 0.0, "magnetic_order": "none"}, "structure": {"origin_choice": 2, "cell": {"a": 4.995, "b": 8.656, "c": 23.788}, "sites": [["Rb", "8a", 0.125, 0.125, 0.125], ["C", "32h", 0.125, 0.2916, 0], ["C", "32h", 0.125, 0.2916, 0.5008]], "relaxed_in": "RPBE", "starting_structure": "a calculated one from the Alexandria database", "before_relaxation": {"space_group": "Fddd", "origin_choice": 2, "cell": {"a": 4.96, "b": 8.593, "c": 22.802}, "sites": [["Rb", "8a", 0.125, 0.125, 0.125], ["C", "32h", 0.125, 0.2916, 0], ["C", "32h", 0.1249, 0.2917, 0.501]]}}, "notes_on_the_results": {"notes": ["Relaxed RbC₈: space group Fddd, 18 atoms in the primitive cell, 14.29 Å³ per atom, 2.34 g/cm³", "Neighbours: Rb has 12 C (8 at 3.30 and 4 at 3.32 Å). C1 has 3 C at 1.44 Å and 2 Rb at 3.30 Å. C2 has 3 C at 1.44 Å and 1 Rb at 3.32 Å.", "Formation energy: −0.010 eV per atom, from bcc Rb (space group Im-3m) and graphite (space group P6_3/mmc).", "Magnetism: no moments survive from a start with parallel spins.", "Band gap (RPBE): none, so it is a metal. The density of states at the Fermi level, averaged over about 0.1 eV, is 0.22 per eV per atom."]}, "run_times": {"this_calculation": ["The learned potential PET-MAD, first guess at the structure, which DFT may not use (18 atoms): 13 s on 4 vCPUs (AMD EPYC).", "RPBE single point, 4 runs (18 atoms): from 5 s (120 k-points, light settings) to 11 s (351 k-points) on 4 vCPUs (AMD EPYC), summing to 30 s.", "RPBE relaxation, 3 runs (18 atoms): from 8 s (189 k-points, 6 steps) to 11 s (243 k-points, 9 steps) on 16 vCPUs (Intel Xeon), summing to 29 s.", "RPBE single point with band energies (18 atoms, 225 k-points, bands at 176 k-points): 8 s on 16 vCPUs (AMD EPYC).", "Together these used 13 vCPU-minutes."]}}